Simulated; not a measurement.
{"molecule": "AuMe(PMe3)", "what": "The cross section and rate for the ionisation of methyl(trimethylphosphine)gold by electrons, with its polarisability, in the gas", "formula": "C4H12AuP", "ligands": {"Me": "methyl", "PMe3": "trimethylphosphine"}, "about": "Each species is calculated as one molecule in vacuum, in its lowest form found. Molecules are chosen to fill series, and some have never been made.", "series": ["The ions of AuMeL (L neutral), in the gas", "The ions of AuMeₙ(PMe3), in the gas"], "method": {"structure": "The lowest form found of the neutral, a singlet, from starts that the learned potential OrbMol-v2 proposed. It was relaxed in ωB97X-D3(BJ), in PySCF.", "cross_section": "The binary-encounter-Bethe (BEB) model of Kim and Rudd (Phys. Rev. A 50, 3954), a formula with no fitted constant, on the binding and kinetic energies of Hartree–Fock orbitals from PySCF 2.15.1. Those are in def2-TZVP. The level with the largest share (99%) of the orbital that ωB97X-D3(BJ)'s ion lacks is moved to ωB97M-V's vertical ionisation energy, as is any that lies above that, and the others keep Hartree–Fock's energies, which are often too deep. The rates depend strongly on those levels, so they're rougher than the peak. It's the total over all the ions that a collision gives, but leaves out excitation followed by autoionisation. Orbitals of like energies are listed together. Atoms beyond Ne have that basis uncontracted, and SBKJC core potentials, after Huo and Kim (Chem. Phys. Lett. 319, 576). Ionisation from those cores is left out.", "on_G₀W₀'s_levels": "The same sum, on ωB97X-D3(BJ)'s orbitals in that basis, with their binding energies from PySCF's G₀W₀ (density-fitted, by analytic continuation), and with no level moved. Each estimates a band of the photoelectron spectrum, without spin–orbit coupling, though beyond about 20 eV a real band often breaks up into satellites. Levels that DFT puts deeper than 40 eV only keep DFT's energies, and are marked so. A level's make-up is Löwdin's, in the free atoms' orbitals.", "dipole_and_polarisability": "ωB97M-V without its VV10 term, in PySCF, with all electrons in x2c-TZVPPall and diffuse functions. The polarisability is the electronic part alone, from the dipole in small static fields."}, "checks_against_measurements": ["On 1 measured peak cross section of a transition metal's compound, BEB on Hartree–Fock's levels is off by 0.30 Å² (2.0%), but that is too few to judge. BEB on G₀W₀'s levels is off by 9.7%.", "The rates, and the cross sections away from the peak, aren't checked.", "On 23 measured first photoelectron bands of transition metals' compounds (mostly closed shells), G₀W₀ is off by a mean of 0.25 eV (2.6%) and at most 0.7 eV, which passes the limit of 5% that was set beforehand. Their deeper levels aren't checked.", "On 16 measured polarisabilities (of hydrides, halides, three metallocenes and OsO4), ωB97M-V is off by a mean of 0.31 Å³ (3.6%), which passes the limit of 6% that was set beforehand, as do its trends. It had no case like this one, so this counts as unchecked."], "vertical_ionisation_energy_eV": {"ωB97M-V": 8.11, "PBE0-D3(BJ)": 8.06, "r²SCAN-D4": 8.04, "B2GP-PLYP-D3(BJ)": 8.21, "CCSD(T)": 8.29}, "Hartree–Fock_orbitals_[binding_eV,kinetic_eV,electrons]": [[8.4, 29.9, 2, "moved to the ionisation energy"], [9.8, 35.4, 2], [11.4, 56.4, 4], [11.8, 68.8, 4], [13.3, 28.9, 4], [13.9, 35.9, 4], [14.1, 42.4, 2], [15.3, 27.6, 2], [15.8, 26.5, 4], [16.6, 24.2, 4], [17.2, 22.9, 2], [20.6, 22.8, 2], [23.2, 32.9, 2], [26.3, 33.6, 4], [28.8, 24.6, 2], [74.5, 68.0, 6], [127.3, 52.4, 2], [305.4, 435.9, 8]], "BEB_cross_section_Å²": {"10 eV": 0.464, "12 eV": 1.27, "15 eV": 3.32, "20 eV": 7.91, "30 eV": 14.6, "50 eV": 20.1, "70 eV": 21.2, "100 eV": 20.6, "200 eV": 16.4, "500 eV": 9.62, "1000 eV": 5.84}, "its_peak": {"eV": 73, "Å²": 21.2}, "BEB_rate_coefficient_for_Maxwellian_electrons_m³_per_s": {"kT = 2 eV": {"value": 7.3e-16, "with_the_methods'_highest_and_lowest_ionisation_energies": [6.8e-16, 7.6e-16]}, "kT = 3 eV": {"value": 5e-15, "with_the_methods'_highest_and_lowest_ionisation_energies": [4.8e-15, 5.1e-15]}, "kT = 5 eV": {"value": 3e-14, "with_the_methods'_highest_and_lowest_ionisation_energies": [2.9e-14, 3e-14]}, "kT = 10 eV": {"value": 1.5e-13, "with_the_methods'_highest_and_lowest_ionisation_energies": [1.5e-13, 1.5e-13]}}, "on_G₀W₀'s_levels": {"G₀W₀_levels_[binding_eV,kinetic_eV,electrons,make-up]": [[8.2, 29.9, 2, "54% C 2p, 23% Au 6s"], [9.2, 37.5, 2, "30% P 3p, 29% Au 5d"], [9.9, 59.4, 4, "74% Au 5d"], [10.0, 67.2, 4, "98% Au 5d"], [12.5, 29.3, 4, "57% C 2p, 26% H 1s"], [12.7, 41.3, 2, "42% Au 5d, 27% C 2p"], [12.8, 33.1, 4, "49% C 2p, 20% H 1s"], [14.4, 28.3, 2, "59% C 2p, 39% H 1s"], [14.8, 27.0, 4, "59% C 2p, 35% H 1s"], [15.5, 24.4, 4, "58% C 2p, 29% H 1s"], [16.0, 23.0, 2, "54% C 2p, 27% H 1s"], [18.6, 23.8, 2, "35% C 2p, 27% P 3s"], [20.3, 33.7, 2, "51% C 2s, 40% H 1s"], [23.1, 34.4, 4, "52% C 2s, 35% H 1s"], [25.0, 24.2, 2, "41% C 2s, 25% P 3s"], [66.4, 68.7, 6, "100% Au 5p", "DFT's"], [115.1, 53.8, 2, "98% Au 5s", "DFT's"], [279.5, 435.5, 8, "99% C 1s", "DFT's"]], "BEB_cross_section_Å²": {"10 eV": 0.561, "12 eV": 1.99, "15 eV": 4.86, "20 eV": 10.4, "30 eV": 18.0, "50 eV": 23.6, "70 eV": 24.6, "100 eV": 23.6, "200 eV": 18.5, "500 eV": 10.8, "1000 eV": 6.52}, "its_peak": {"eV": 70, "Å²": 24.6}, "BEB_rate_coefficient_for_Maxwellian_electrons_m³_per_s": {"kT = 2 eV": 1e-15, "kT = 3 eV": 7e-15, "kT = 5 eV": 4e-14, "kT = 10 eV": 1.9e-13}, "agreement": "Its first level, at 8.17 eV, is 1% above ωB97M-V's vertical ionisation energy without its spin–orbit shift. Its peak is 16% above that on Hartree–Fock's levels, and its rate at kT = 3 eV is 39% above theirs."}, "in_ωB97M-V": {"dipole_moment_D": 6.11, "mean_polarisability_Å³": 16.9}, "atoms_in_ωB97X-D3(BJ)_Å": "Au 0.000 0.000 0.000; C -1.837 0.793 0.534; H -2.545 0.003 0.839; H -2.299 1.344 -0.304; H -1.744 1.497 1.379; C 3.457 0.205 -0.281; P 2.027 -0.876 -0.588; C 2.205 -1.308 -2.345; C 2.482 -2.416 0.265; H 3.327 1.142 -0.841; H 4.400 -0.276 -0.585; H 3.500 0.451 0.790; H 1.436 -2.045 -2.615; H 3.202 -1.723 -2.560; H 2.043 -0.408 -2.956; H 1.720 -3.181 0.061; H 2.502 -2.236 1.350; H 3.467 -2.784 -0.063", "run_times": ["ωB97X-D3(BJ) relaxations of a neutral species, with its vibrations, and its single points in four functionals and with spin–orbit coupling, and its ions at that structure, its Hartree–Fock orbitals and its dipole in small fields, in PySCF (18 atoms): 534 s on 8 vCPUs (AMD EPYC).", "ωB97X-D3(BJ) single points of a neutral and its cation, with the neutral's Hartree–Fock orbitals and G0W0 levels, in PySCF (18 atoms): 147 s on 8 vCPUs (Intel Xeon)."]}